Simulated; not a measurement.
{"fragment": "IrCl3", "formula": "IrCl3", "face": "Ir(111)", "about": "Part of a network of reactions for the thermal atomic layer deposition of Ir on itself. The slab was cut from the crystal at rev-vdW-DF2's lattice (a = 3.859 Å), and is 11.1 Å thick, with its lowest 67% of atoms held. In rev-vdW-DF2's tests of this slab with Cl, CO and an adatom, a finer k-mesh than the energies' moved an energy of adsorption by up to 0.02 eV (1.0%), a wider cell (where the site was the same) by 0.05 eV (2.3%), and more held layers by 0.06 eV (2.9%), where the percentages are of those energies' mean size.", "method": "Plane-wave PAW DFT. rev-vdW-DF2 made the structures and vibrations, from starts that learned potentials proposed, and r²SCAN+rVV10, optB88-vdW and RPBE are single points on those structures. optB88-vdW is close kin to rev-vdW-DF2, so their agreement shows little, and RPBE has no dispersion, so it binds large fragments too weakly. A star marks what is adsorbed. Each fragment is alone in its cell on a clean face, where a film that grows is crowded and rough. Energies are electronic, with no zero-point energy unless they say so. The slab is Ir96, with its lowest 64 atoms held, in a cell of 1.03 nm² by 27.5 Å, with a dipole correction. Its k-mesh is 2×2 shifted for structures and 3×3 shifted for energies, which are extrapolated from a Gaussian smearing of 0.2 eV. Each energy had a search for lower electronic states. rev-vdW-DF2's also tested for a magnet, and the other methods have spin only where it found one. Free molecules and solids were relaxed in rev-vdW-DF2 too, in cells and meshes of their own, and each method has one cutoff for them and the slab. Atoms count as bonded within 1.22 times the sum of their covalent radii plus 0.1 Å, and hollows of different stacking aren't told apart. Wavenumbers are with the slab held still, so by the reduced mass the stretch of a bond to one of its atoms is too low, by up to about half where that atom is much the lighter.", "search": "The learned potential PET-MAD relaxed 112 starts, which were made by bringing the free molecule down onto the face, and as that could put its centre on the slab, 48 more that were docked. It then tried 64 changes to the lowest. Another learned potential relaxed 144 more starts. DFT relaxed 5 of the proposed structures.", "known_errors": ["Against 9 binding energies of H, O and small molecules on Ru, Rh and Ir, derived from measurements, the mean absolute error was 0.33 eV (29% of the mean size) in rev-vdW-DF2, 0.49 (43%) in r²SCAN+rVV10, 0.33 (29%) in optB88-vdW and 0.29 (25%) in RPBE. In rev-vdW-DF2, all of them were too strong. RPBE's error is mostly that of NH₃ and two alkanes, which it binds too weakly or not at all. In rev-vdW-DF2, 7 differences between them of over 0.2 eV (0.61 on average) were 25% off, and 100% had the right sign. So rev-vdW-DF2 missed our pass mark (0.2 eV and 25%, with differences under 50% off and 85% right in sign). Trends between faces are barely tested. No measured case had a halogen, a precursor or a large ligand, or was on Mo or a compound.", "In all 26 whole reactions that were checked against tabulated enthalpies (of metal halides, carbonyls and RuO₄), all four methods put the way from the gaseous precursor to the film too far uphill, by a mean 1.6 to 1.9 eV a molecule (47% to 57% of the mean size). Their spread doesn't show this error, and how it's shared among the steps is unknown.", "A random 75 early fragments were searched again, about three times as hard and from another seed. In rev-vdW-DF2 that found a state over 0.1 eV lower (3% of a mean formation energy) in 6 of them, by at most 0.8 eV. The larger ones among them had had about 50 to 65 starts on PET-MAD, where later ones have 112."], "first_starts_that_became_something_else_on_PET-MAD": {"IrCl2* + Cl*": 81, "IrCl* + 2 Cl*": 1}, "adsorption_energy_eV": {"reaction": "IrCl3(g) → IrCl3*", "unpaired_electrons_in_the_gas": 2, "rev-vdW-DF2": -4.65, "r²SCAN+rVV10": -4.99, "optB88-vdW": -4.57, "RPBE": -3.06, "range": "1.93 eV, 45% of their mean size (0.42 eV without RPBE)", "signs": "agree"}, "formation_energy_eV": {"reaction": "Ir(solid) + 3 HCl(g) → IrCl3* + 1.5 H2(g)", "rev-vdW-DF2": -1.35, "r²SCAN+rVV10": -1.68, "optB88-vdW": -1.52, "RPBE": -0.22, "range": "1.46 eV, 122% of their mean size (0.33 eV without RPBE)", "signs": "agree"}, "desorption": {"about": "Whole, by detailed balance with an ideal gas, assuming that every collision sticks with no barrier, on 15 sites a nm². It may react sooner. The adsorbate's atoms vibrate harmonically on a rigid slab, with imaginary modes and those under 50 cm⁻¹ raised to that, which understates the entropy of what is loosely bound.", "°C": [200, 300, 400], "rev-vdW-DF2_zero_point_change_on_adsorbing_eV": 0.04, "free_energy_of_adsorption_at_10_Pa_eV": {"rev-vdW-DF2": [-3.17, -2.88, -2.58], "r²SCAN+rVV10": [-3.51, -3.21, -2.92], "optB88-vdW": [-3.09, -2.79, -2.5], "RPBE": [-1.57, -1.28, -0.99]}, "log10_rate_constant_per_s": {"rev-vdW-DF2": [-30.1, -21.7, -15.7], "r²SCAN+rVV10": [-33.7, -24.6, -18.3], "optB88-vdW": [-29.2, -20.9, -15.1], "RPBE": [-13.1, -7.6, -3.8], "range": [20.6, 17.0, 14.5], "range_without_RPBE": [4.5, 3.7, 3.2]}}, "in_rev-vdW-DF2": {"bonded": "Ir to 2 Ir; Cl to 1 Ir (×2)", "bonds_to_the_slab_Å": {"Ir1–Ir(s)": [2.55, 2.55], "Cl2–Ir(s)": [2.36], "Cl3–Ir(s)": [2.36]}, "own_bonds_Å": {"Ir1–Cl2": 2.33, "Ir1–Cl3": 2.32, "Ir1–Cl4": 2.27}, "bader_charge_e": -0.41, "bader_charges_e": {"Ir1": 0.55, "Cl2": -0.3, "Cl3": -0.29, "Cl4": -0.37}, "work_function_eV": {"clean": 5.75, "with_it": 6.07}, "d_band_centre_of_the_bonded_atoms_when_clean_eV": -2.13, "largest_move_of_a_slab_atom_Å": 0.12, "wavenumbers_cm-1": "33 34 75 86 108 128 131 264 267 278 290 347", "poses_and_their_eV_above_it_on_the_structures_mesh": [["Ir to 2 Ir; Cl to 1 Ir (×2)", 0.0], ["Ir to 2 Ir; Cl to 1 Ir (×2)", 0.02], ["Ir to 3 Ir; Cl to 1 Ir (×2)", 0.19], ["Ir to 3 Ir; Cl to 1 Ir (×3)", 0.35]], "structure_Å": "Ir1 0.00 0.00 2.24; Cl2 -2.02 1.16 2.39; Cl3 2.00 -1.15 2.40; Cl4 -0.03 0.02 4.51; Ir(s) -0.73 -1.20 0.11; Ir(s) 0.68 1.23 0.11; Ir(s) -2.10 1.22 0.03; Ir(s) 2.09 -1.20 0.04"}, "run_times": ["a search for a fragment's poses with the learned potential PET-MAD (100 atoms): 907 s on 16 vCPUs (AMD EPYC).", "relaxations with a learned potential, and not DFT (100 atoms): 23 s on one shared H100.", "rev-vdW-DF2 relaxation of a slab, 6 runs (96 to 100 atoms): 58 to 263 s each on 16 vCPUs (AMD EPYC).", "rev-vdW-DF2 single point on a slab, with a search for lower electronic states, 3 runs (96 to 100 atoms): 30 to 457 s each on 16 vCPUs (AMD EPYC).", "r²SCAN+rVV10 single point on a slab, with a search for lower electronic states, 2 runs (96 to 100 atoms): 206 to 382 s each on 16 vCPUs (AMD EPYC).", "optB88-vdW single point on a slab, with a search for lower electronic states, 2 runs (96 to 100 atoms): 52 to 98 s each on 16 vCPUs (AMD EPYC).", "RPBE single point on a slab, with a search for lower electronic states, 2 runs (96 to 100 atoms): 39 to 86 s each on 16 vCPUs (AMD EPYC).", "rev-vdW-DF2 force constants of an adsorbate by finite differences in the DFT code (100 atoms): 710 s on 16 vCPUs (AMD EPYC)."]}